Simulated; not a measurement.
{"series": "GaN with n Ca on cation sites and n Hf on cation sites, in a cell of 48 formula units, as a film at +2% strain", "what_changes": "the number n", "about": "These values are gathered from the members' own records, and the series may have further members that aren't given here. A pair of members is compared in the methods that have both. The methods disagree on it if two put it in opposite orders, each by more than any stated margin, and it's otherwise too close to tell if one is within that margin. Signs are counted likewise. A percentage is null where the mean size is within the margin. Agreement between methods doesn't show that they're right.", "quantities": [{"quantity": "the wurtzite phase's gap, in eV", "methods_and_checks": ["DFT, from structures that the learned potential PET-MAD proposed. Each semilocal functional has its own relaxations, and any other method is a single point on those of r²SCAN+rVV10. A film is a bulk cell, strained from its own composition's stress-free wurtzite phase. The gap counts a defect's level. The nearest checks against measurements follow. The HSE06 gap, against AlScN, AlBN, AlYN and ZnMgO films: 12% off on 13 values (mark 10%); the changes are 39% off; 7 of 8 go the right way. This missed our marks."], "members": [{"member": "n = 0 (Ga48N48)", "r²SCAN+rVV10": 2.12, "r²SCAN": 2.11, "PBEsol": 1.66, "LDA": 1.9, "HSE06": 3.0, "G₀W₀@r²SCAN": 3.29}, {"member": "n = 4 (Ga40Ca4Hf4N48)", "r²SCAN+rVV10": 1.88, "r²SCAN": 1.88, "PBEsol": 1.45, "LDA": 1.65, "HSE06": 2.75}, {"member": "n = 8 (Ga32Ca8Hf8N48)", "r²SCAN+rVV10": 1.58, "r²SCAN": 1.58, "PBEsol": 1.19, "LDA": 1.35, "HSE06": 2.37}], "agreement": {"margin": 0.03, "all methods": {"on_each_member's_sign": {"agree": 3, "disagree": 0}, "on_each_pair's_order": {"agree": 3, "disagree": 0}}, "r²SCAN against r²SCAN+rVV10": {"on_each_member's_sign": {"agree": 3, "disagree": 0}, "on_each_pair's_order": {"agree": 3, "disagree": 0}, "mean_difference": -0.00333, "mean_absolute_difference_as_percent_of_the_mean_size": 0.2, "mean_absolute_difference_in_changes_between_members_as_percent_of_their_mean_size": 1.9}, "PBEsol against r²SCAN+rVV10": {"on_each_member's_sign": {"agree": 3, "disagree": 0}, "on_each_pair's_order": {"agree": 3, "disagree": 0}, "mean_difference": -0.427, "mean_absolute_difference_as_percent_of_the_mean_size": 22.9, "mean_absolute_difference_in_changes_between_members_as_percent_of_their_mean_size": 13.0}, "LDA against r²SCAN+rVV10": {"on_each_member's_sign": {"agree": 3, "disagree": 0}, "on_each_pair's_order": {"agree": 3, "disagree": 0}, "mean_difference": -0.227, "mean_absolute_difference_as_percent_of_the_mean_size": 12.2, "mean_absolute_difference_in_changes_between_members_as_percent_of_their_mean_size": 1.9}, "HSE06 against r²SCAN+rVV10": {"on_each_member's_sign": {"agree": 3, "disagree": 0}, "on_each_pair's_order": {"agree": 3, "disagree": 0}, "mean_difference": 0.847, "mean_absolute_difference_as_percent_of_the_mean_size": 45.5, "mean_absolute_difference_in_changes_between_members_as_percent_of_their_mean_size": 16.7}}}, {"quantity": "the barrier to uniform reversal by the layered hexagonal structure, in meV per formula unit", "methods_and_checks": ["DFT, from structures that the learned potential PET-MAD proposed. Each semilocal functional has its own relaxations, and any other method is a single point on those of r²SCAN+rVV10. A film is a bulk cell, strained from its own composition's stress-free wurtzite phase. A barrier is its top over the starting state, so it leaves out the larger climb from any lower structure on the way. Barriers have no measured values. The nearest checks against measurements follow, for r²SCAN+rVV10. The steepest slope of a uniform reversal's energy against its polarisation, in stress-free cells, against alloy films' coercive fields: 4.0 times as large on 9 values (mark 50%). This missed our marks. In clamped AlScN it's 6 times. Films switch by nuclei and moving walls. That slope's relative changes, against those of coercive fields: the changes are 39% off; 12 of 14 go the right way. This met our marks."], "members": [{"member": "n = 0 (Ga48N48)", "r²SCAN+rVV10": 486.6, "r²SCAN": 486.4, "PBEsol": 464.2, "LDA": 485.2, "HSE06": 491.6, "RPA@r²SCAN": 494.3}, {"member": "n = 4 (Ga40Ca4Hf4N48)", "r²SCAN+rVV10": 345.9, "r²SCAN": 350.0, "PBEsol": 324.2, "LDA": 335.6, "HSE06": 357.8}, {"member": "n = 8 (Ga32Ca8Hf8N48)", "r²SCAN+rVV10": 249.9, "r²SCAN": 256.7, "PBEsol": 231.2, "LDA": 235.5, "HSE06": 264.9}], "agreement": {"margin": 2.0, "all methods": {"on_each_member's_sign": {"agree": 3, "disagree": 0}, "on_each_pair's_order": {"agree": 3, "disagree": 0}}, "r²SCAN against r²SCAN+rVV10": {"on_each_member's_sign": {"agree": 3, "disagree": 0}, "on_each_pair's_order": {"agree": 3, "disagree": 0}, "mean_difference": 3.57, "mean_absolute_difference_as_percent_of_the_mean_size": 1.0, "mean_absolute_difference_in_changes_between_members_as_percent_of_their_mean_size": 3.0}, "PBEsol against r²SCAN+rVV10": {"on_each_member's_sign": {"agree": 3, "disagree": 0}, "on_each_pair's_order": {"agree": 3, "disagree": 0}, "mean_difference": -20.9, "mean_absolute_difference_as_percent_of_the_mean_size": 5.8, "mean_absolute_difference_in_changes_between_members_as_percent_of_their_mean_size": 1.6}, "LDA against r²SCAN+rVV10": {"on_each_member's_sign": {"agree": 3, "disagree": 0}, "on_each_pair's_order": {"agree": 3, "disagree": 0}, "mean_difference": -8.7, "mean_absolute_difference_as_percent_of_the_mean_size": 2.4, "mean_absolute_difference_in_changes_between_members_as_percent_of_their_mean_size": 5.5}, "HSE06 against r²SCAN+rVV10": {"on_each_member's_sign": {"agree": 3, "disagree": 0}, "on_each_pair's_order": {"agree": 3, "disagree": 0}, "mean_difference": 10.6, "mean_absolute_difference_as_percent_of_the_mean_size": 2.9, "mean_absolute_difference_in_changes_between_members_as_percent_of_their_mean_size": 4.2}}}, {"quantity": "the barrier on the lowest free path found, in meV per formula unit", "methods_and_checks": ["DFT, from structures that the learned potential PET-MAD proposed. Each semilocal functional has its own relaxations, and any other method is a single point on those of r²SCAN+rVV10. A film is a bulk cell, strained from its own composition's stress-free wurtzite phase. A barrier is its top over the starting state, so it leaves out the larger climb from any lower structure on the way. On a free path the rows of atoms needn't reverse in step, so its barrier depends on the cell's size. The main method is r²SCAN+rVV10. The other methods have only the saddle that is highest in the main one. Barriers have no measured values. The nearest checks against measurements follow, for r²SCAN+rVV10. The steepest slope of a uniform reversal's energy against its polarisation, in stress-free cells, against alloy films' coercive fields: 4.0 times as large on 9 values (mark 50%). This missed our marks. In clamped AlScN it's 6 times. Films switch by nuclei and moving walls. That slope's relative changes, against those of coercive fields: the changes are 39% off; 12 of 14 go the right way. This met our marks."], "members": [{"member": "n = 0 (Ga48N48)", "r²SCAN+rVV10": 114.9, "r²SCAN": 109.5, "PBEsol": 107.8, "LDA": 115.0, "HSE06": 108.0}, {"member": "n = 4 (Ga40Ca4Hf4N48)", "r²SCAN+rVV10": 83.2, "r²SCAN": 79.2, "PBEsol": 77.3, "LDA": 82.3, "HSE06": 77.9}, {"member": "n = 8 (Ga32Ca8Hf8N48)", "r²SCAN+rVV10": 61.0, "r²SCAN": 58.7, "PBEsol": 57.2, "LDA": 60.4, "HSE06": 58.3}], "agreement": {"margin": 2.0, "all methods": {"on_each_member's_sign": {"agree": 3, "disagree": 0}, "on_each_pair's_order": {"agree": 3, "disagree": 0}}, "r²SCAN against r²SCAN+rVV10": {"on_each_member's_sign": {"agree": 3, "disagree": 0}, "on_each_pair's_order": {"agree": 3, "disagree": 0}, "mean_difference": -3.9, "mean_absolute_difference_as_percent_of_the_mean_size": 4.5, "mean_absolute_difference_in_changes_between_members_as_percent_of_their_mean_size": 5.8}, "PBEsol against r²SCAN+rVV10": {"on_each_member's_sign": {"agree": 3, "disagree": 0}, "on_each_pair's_order": {"agree": 3, "disagree": 0}, "mean_difference": -5.6, "mean_absolute_difference_as_percent_of_the_mean_size": 6.5, "mean_absolute_difference_in_changes_between_members_as_percent_of_their_mean_size": 6.1}, "LDA against r²SCAN+rVV10": {"on_each_member's_sign": {"agree": 3, "disagree": 0}, "on_each_pair's_order": {"agree": 3, "disagree": 0}, "mean_difference": -0.467, "mean_absolute_difference_as_percent_of_the_mean_size": 0.6, "mean_absolute_difference_in_changes_between_members_as_percent_of_their_mean_size": 1.9}, "HSE06 against r²SCAN+rVV10": {"on_each_member's_sign": {"agree": 3, "disagree": 0}, "on_each_pair's_order": {"agree": 3, "disagree": 0}, "mean_difference": -4.97, "mean_absolute_difference_as_percent_of_the_mean_size": 5.8, "mean_absolute_difference_in_changes_between_members_as_percent_of_their_mean_size": 7.8}}}, {"quantity": "the polarisation that reverses by the layered hexagonal structure, in μC/cm²", "methods_and_checks": ["DFT, from structures that the learned potential PET-MAD proposed. Each semilocal functional has its own relaxations, and any other method is a single point on those of r²SCAN+rVV10. A film is a bulk cell, strained from its own composition's stress-free wurtzite phase. The nearest checks against measurements follow, for r²SCAN+rVV10. The polarisation, against the remanent one of AlScN, AlBN, AlYN, AlGdN, GaScN and ZnMgO films: 7% off on 15 values (mark 10%); the changes are 37% off; 6 of 6 go the right way. This met our marks."], "members": [{"member": "n = 0 (Ga48N48)", "r²SCAN+rVV10": 126.8, "r²SCAN": 126.2, "PBEsol": 126.3, "LDA": 128.9}, {"member": "n = 4 (Ga40Ca4Hf4N48)", "r²SCAN+rVV10": 115.0, "r²SCAN": 114.9, "PBEsol": 114.9, "LDA": 116.9}, {"member": "n = 8 (Ga32Ca8Hf8N48)", "r²SCAN+rVV10": 104.1, "r²SCAN": 104.5, "PBEsol": 104.2, "LDA": 105.4}], "agreement": {"margin": 0.3, "all methods": {"on_each_member's_sign": {"agree": 3, "disagree": 0}, "on_each_pair's_order": {"agree": 3, "disagree": 0}}, "r²SCAN against r²SCAN+rVV10": {"on_each_member's_sign": {"agree": 3, "disagree": 0}, "on_each_pair's_order": {"agree": 3, "disagree": 0}, "mean_difference": -0.1, "mean_absolute_difference_as_percent_of_the_mean_size": 0.3, "mean_absolute_difference_in_changes_between_members_as_percent_of_their_mean_size": 4.4}, "PBEsol against r²SCAN+rVV10": {"on_each_member's_sign": {"agree": 3, "disagree": 0}, "on_each_pair's_order": {"agree": 3, "disagree": 0}, "mean_difference": -0.167, "mean_absolute_difference_as_percent_of_the_mean_size": 0.2, "mean_absolute_difference_in_changes_between_members_as_percent_of_their_mean_size": 2.6}, "LDA against r²SCAN+rVV10": {"on_each_member's_sign": {"agree": 3, "disagree": 0}, "on_each_pair's_order": {"agree": 3, "disagree": 0}, "mean_difference": 1.77, "mean_absolute_difference_as_percent_of_the_mean_size": 1.5, "mean_absolute_difference_in_changes_between_members_as_percent_of_their_mean_size": 3.5}}}]}